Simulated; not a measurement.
{"formula": "V6IrSb", "space_group": "Pm-3", "property": "Mössbauer parameters", "of": {"nucleus": "193Ir"}, "method": {"name": "r²SCAN", "program": "dft", "known_error": "In our tests its isomer shifts missed 7 measured ones by 0.12 mm/s on average, of a range of 2.5, but none was in an alloy."}, "notes": ["The parameters are for atoms at rest. They are calculated with harder PAW data than usual. Velocities are for the γ ray of 73 keV.", "The isomer shift is against Ir metal, from the density at the nucleus by a straight line that is fitted to the measured shifts of 7 sites. So few sites make the known error itself unsure, and five of them are complex ions, which we calculated in salts of our own choice.", "The values leave out spin–orbit coupling."], "structure": {"cell": {"a": 4.839}, "sites": [["V", "6f", 0.2403, 0, 0.5], ["Ir", "1a", 0, 0, 0], ["Sb", "1b", 0.5, 0.5, 0.5]], "relaxed_in": "r²SCAN", "starting_structure": "a calculated one from the Open Quantum Materials Database"}, "values": {"sites": {"Ir": {"isomer_shift_mm_per_s": 2.13, "quadrupole_splitting_mm_per_s": 0}}}, "ground_state": {"method": "r²SCAN", "program": "dft", "energy_above_hull_meV_per_atom": 83, "magnetic_order": "none"}, "notes_on_the_results": {"notes": ["By Löwdin's projections, Ir's d orbitals hold 7.83 electrons. These counts move charge from anions to cations, so they compare only between sites with like neighbours, and to about 0.03 electron."]}, "run_times": {"this_property": ["r²SCAN single point with electric field gradients (8 atoms, 3,456 k-points, 800 eV cutoff): 18 s on 16 vCPUs (AMD EPYC).", "r²SCAN single point with electric field gradients (8 atoms, 13×13×13 k-mesh, 800 eV cutoff): 49 s on 4 vCPUs (Intel Xeon).", "r²SCAN single point (8 atoms, 864 k-points): 15 s on 4 vCPUs (Intel Xeon).", "Together these used 9.1 vCPU-minutes."]}}